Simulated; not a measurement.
{"formula": "SrAg2BiF8", "space_group": "P-1", "property": "surface energy and work function", "of": {"face": "(-1 2 2)", "termination": "SrAg2BiF8, with SrAg2BiF8 at 2.01 Å beneath it as cut"}, "method": {"name": "r²SCAN on a slab", "program": "dft", "known_error": "In our r²SCAN tests on four faces of Fe and Ni, work functions were 0.25 to 1.0 eV too low, and Fe's mean surface energy matched measurement; other magnets' are untested."}, "notes": ["The slab was started in the crystal's magnetic order, and no other was tried at the face.", "The surface stress is rough: in our test on one face of a metal, it went from 0.8 to 1.9 N/m with the mesh and the thickness.", "The moments are sizes, for each element's outermost atoms, however deep those lie. Each is within a sphere whose radius is about 0.4 of its atom's shortest bond, so a change in that bond at the face changes the value by that alone.", "The slab is bare and stoichiometric. A learned potential (PET-OMat) chose its cut and starting positions, from which r²SCAN relaxed it, with its middle held. A reconstruction may have been missed, and no other thickness was tried.", "The values leave out spin–orbit coupling.", "The remaining notes are on the crystal's structure and ground state.", "Without a U, r²SCAN can turn an insulating oxide or halide with moments into a metal.", "r²SCAN can give a metal moments that are too large, or that the real one lacks, and can choose the wrong order."], "caution": "The crystal's structure or ground state is in some doubt; see the notes after the results.", "structure": {"cell": {"a": 4.069, "b": 5.599, "c": 7.982, "alpha": 85.32, "beta": 90.01, "gamma": 87}, "sites": [["Ag", "2i", 0.4927, 0.4965, 0.2446], ["Sr", "1a", 0, 0, 0], ["Bi", "1b", 0, 0, 0.5], ["F", "2i", 0.0287, 0.7571, 0.7518], ["F", "2i", 0.0318, 0.7519, 0.2809], ["F", "2i", 0.4773, 0.2362, 0.4773], ["F", "2i", 0.4791, 0.2548, 0.98]], "relaxed_in": "r²SCAN", "starting_structure": "a calculated one from the Alexandria database", "slab": {"atoms": 72, "thickness_A": 12.1, "surface_cell": {"a": 9.37, "b": 10.12, "gamma": 71.5}}}, "values": {"surface_energy_J_per_m2": 0.45, "work_function_eV": 5.96, "tensile_surface_stress_averaged_over_directions_N_per_m": 0.3, "outer_atoms_move_out_from_slab_middle_A": {"F": {"least": -0.24, "greatest": 0.15}, "Ag": {"least": -0.32, "greatest": -0.12}, "Bi": -0.06, "Sr": -0.11}, "moment_within_spheres_of_topmost_atoms_μB": {"Ag": {"least": 0.16, "greatest": 0.52}}, "their_moment_within_spheres_in_the_crystal_μB": {"Ag": 0.33}}, "ground_state": {"method": "r²SCAN", "program": "dft", "energy_above_hull_meV_per_atom": 37, "magnetic_order": "ferromagnetic", "kind_of_order_is_decided_in_this_method": false}, "notes_on_the_results": {"notes": ["The cut breaks 6.7 Ag–F (2.33 to 2.60 Å), 4.5 Bi–F (2.32 to 2.44 Å) and 4.5 Sr–F (2.49 Å) bonds per nm², besides 2.2 Ag–F (2.78 Å) contacts, for the two new faces together.", "The remaining notes are on the crystal's structure and ground state.", "The magnetic order is undecided, since the lowest states are too close to rank with confidence.", "The ground state's Fermi level lies about 0.2 eV above a gap of about 0.4 eV, with 1 electron between them for every 12 atoms, and about 0.2 eV below a gap of about 3.6 eV, with 1 hole between them for every 12 atoms."]}, "run_times": {"this_property": ["The learned potential PET-OMat, first guess at the structure, which DFT may not use (12 atoms): 9 s on 4 vCPUs (AMD EPYC).", "The learned potential PET-OMat, screening and relaxations of candidate slabs, 3 runs (at most 96 atoms): from 59 s (1 face) to 6.8 min (16 faces) on 16 vCPUs, summing to 9.5 min.", "r²SCAN relaxation in a fixed cell, 3 runs (spin-polarised, cell with vacuum): from 3.1 min (48 atoms, 27 k-points, 7 steps) to 7.1 min (72 atoms, 16 k-points, 11 steps) on 16 vCPUs (AMD EPYC), summing to 17 min.", "r²SCAN single point, 6 runs (spin-polarised): from 57 s (12 atoms, 1,188 k-points) to 5.1 min (72 atoms, 36 k-points, cell with vacuum) on 16 vCPUs (AMD EPYC), summing to 17 min.", "r²SCAN single point with band energies (48 atoms, 70 k-points, bands at 26 k-points, spin-polarised, cell with vacuum): 4.5 min on 16 vCPUs (AMD EPYC).", "Together these used 13 vCPU-hours.", "These runs were for 3 cuts of its faces together."]}}